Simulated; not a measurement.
{"formula": "Hf2Ta5Co6", "space_group": "R-3m", "property": "Bader charges", "method": {"name": "r²SCAN, with Bader's analysis of the density", "program": "our DFT code", "known_error": "In our tests on over 100 crystals, our DFT code's and VASP's mean charges of an element differed by 0.01 e in the median, and by about 0.3 e at most, in perchlorates, where our DFT code's match a calculation with all the electrons."}, "notes": ["Sites are numbered by element in the order of the structure's list, and are given only where an element's atoms differ by 0.05 e or more.", "A Bader charge is not an oxidation state: in a salt it's usually smaller, and in an alloy it also counts how the atoms share the space.", "Our own script averages the atoms' charges, and gives any maximum of the density on a bond between two like atoms of a non-metal or metalloid to those atoms.", "Electrons between the atoms, as in an electride, count as an atom's unless the density has a maximum there.", "The values leave out spin–orbit coupling.", "The remaining notes are on the crystal's structure and ground state.", "r²SCAN puts the magnetic metals Cr, Fe and Co too low in energy beside many of their compounds, so one that has been made can seem unstable, most of all where that element is among its competing phases.", "r²SCAN can give a metal moments that are too large, or that the real one lacks, and can choose the wrong order."], "caution": "The crystal's structure or ground state is in some doubt; see the notes after the results.", "values": {"mean_charges_e": {"Hf": 1.16, "Ta": 0.51, "Co": -0.82}, "charges_of_unlike_sites_e": {"Ta1": 0.49, "Ta2": 0.68, "Ta3": 0.36}, "mean_basin_volumes_Å3": {"Hf": 14.4, "Ta": 15.9, "Co": 13.7}}, "structure": {"cell": {"a": 4.993, "c": 26.525}, "sites": [["Hf", "6c", 0, 0, 0.1659], ["Ta", "3a", 0, 0, 0], ["Ta", "6c", 0, 0, 0.3445], ["Ta", "6c", 0, 0, 0.4491], ["Co", "18h", 0.1617, 0.8383, 0.7432]], "relaxed_in": "r²SCAN", "starting_structure": "a calculated one, made by putting other elements into a structure from the Materials Project or the Crystallography Open Database and relaxing it with the learned potential PET-OMat"}, "ground_state": {"method": "r²SCAN", "program": "our DFT code", "energy_above_hull_meV_per_atom": 107, "magnetic_order": "antiferromagnetic"}, "notes_on_the_results": {"notes": ["The remaining notes are on the crystal's structure and ground state.", "In its magnetic order, a distortion strains the crystal by up to 1.0% and shifts atoms by up to 0.04 Å, which is averaged out in the structure that is given."]}, "run_times": {"this_property": ["Our DFT code, r²SCAN single point with Bader charges (26 atoms, 250 k-points, spin-polarised): 4.5 min on 16 vCPUs (Intel Xeon)."]}}